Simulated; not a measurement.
{"formula": "Bi2W2O9", "space_group": "Pbcn", "property": "orbital make-up of the electronic states", "method": {"name": "r²SCAN, with Löwdin's projections of the states", "program": "our DFT code", "known_error": "In our tests on 61 crystals, our DFT code and VASP agreed within 0.05 eV on a centre and 1 point on a share nine times in ten, but another choice of orbitals often changes a share by 10 to 60% of itself, and typically moves a centre by 0.1 eV, or by 0.3 for an early metal's d and 0.7 for a metal's p."}, "notes": ["Our DFT code projects the states on free atoms' orbitals, made orthogonal by Löwdin's method, and our own script averages over energy, so counts and shares are approximate.", "A shell's centre is the mean energy of the middle 80% of its filled states, over all its element's atoms, and its marks are the means around their 10% and 90% points. Its count includes its share of the bonds, so a formally empty shell has one too.", "What a shell has below the lowest energy that is counted, as in the 2s bands of N, O and F, is left out, so its count can be short.", "Energies are from the valence-band top, and states are counted down to −12 eV, or −17 for Bi 6s. A shell may have gaps between its marks, so its centre is a mean and needn't be a level. Weight in a distant band can pull a mark far out, and the centre too.", "The shares of the highest filled and the lowest empty state are means over any states that are degenerate with them. Those within 0.3 eV can differ, since a flatter band nearby can outweigh that state.", "The rest of the states lies in shells that aren't named, such as most elements' outer s, or in no orbital, as between the atoms. Most metals' empty p shells aren't projected on, so their neighbours' counts and shares take in part of that weight.", "These states are calculated without spin–orbit coupling, which would split Bi 6p and W 5d."], "values": {"filled_shells": {"Bi 6s": {"electrons_per_atom": 1.8, "centre_eV": -7.86, "lower_mark_eV": -9.7, "upper_mark_eV": -0.7}, "Bi 6p": {"electrons_per_atom": 1.3, "centre_eV": -3.27, "lower_mark_eV": -5.2, "upper_mark_eV": -1.0}, "W 5d": {"electrons_per_atom": 3.1, "centre_eV": -4.45, "lower_mark_eV": -6.2, "upper_mark_eV": -2.5}, "O 2p": {"electrons_per_atom": 4.9, "centre_eV": -2.65, "lower_mark_eV": -5.5, "upper_mark_eV": -0.7}}, "shares_within_0.3_eV_of_the_valence_band_top_percent": {"O 2p": 79, "Bi 6s": 13, "Bi 6p": 6, "W 5d": 1, "the rest": 2}, "shares_within_0.3_eV_of_the_conduction_band_bottom_percent": {"W 5d": 69, "O 2p": 26, "Bi 6p": 2, "the rest": 3}, "shares_of_the_highest_filled_state_percent": {"O 2p": 80, "Bi 6s": 13, "Bi 6p": 5, "the rest": 2}, "shares_of_the_lowest_empty_state_percent": {"W 5d": 71, "O 2p": 24, "Bi 6p": 2, "the rest": 3}}, "structure": {"cell": {"a": 23.836, "b": 5.436, "c": 5.458}, "sites": [["Bi", "8d", 0.1963, 0.2282, 0.1342], ["W", "8d", 0.0764, 0.2543, 0.6666], ["O", "4c", 0, 0.6911, 0.25], ["O", "8d", 0.0655, 0.0424, 0.4254], ["O", "8d", 0.0879, 0.4694, 0.9937], ["O", "8d", 0.1515, 0.1809, 0.7268], ["O", "8d", 0.2498, 0.012, 0.4141]], "relaxed_in": "r²SCAN", "starting_structure": "a measured one from the Crystallography Open Database"}, "ground_state": {"method": "r²SCAN", "program": "our DFT code", "energy_above_hull_meV_per_atom": 0, "magnetic_order": "none"}, "notes_on_the_results": {"notes": ["The remaining notes are on the crystal's structure and ground state.", "The crystal's relaxation began in space group Pna2_1 with 52 atoms in the primitive cell, and ended within 0.03 Å of the higher symmetry of space group Pbcn.", "Without spin–orbit coupling, a wide gap in r²SCAN of an oxide of Bi is typically within about 10% of the measured edge of absorption."]}, "run_times": {"this_property": ["Our DFT code, r²SCAN single point with density of states (52 atoms, 75 k-points, 300-point k-mesh for the density of states): 3.9 min on 16 vCPUs (AMD EPYC)."]}}